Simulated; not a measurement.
{"formula": "MgMoO4", "space_group": "P2/c", "property": "Seebeck coefficient against doping and temperature", "of": {"carriers": "holes"}, "method": {"name": "Boltzmann equation at a constant relaxation time, on HSE06's bands with spin–orbit coupling, as our own script fitted them to its levels and r²SCAN's", "program": "The DFT code and BoltzTraP2 26.3.1"}, "notes": ["BoltzTraP2 interpolated the bands from 358 k-points that symmetry leaves distinct, and misses further points near the edges by about 1 meV.", "Each mass is that of one parabolic band with as many holes and the same conductivity or Seebeck coefficient.", "The values without an axis are for grains of all orientations side by side. In so low a symmetry the axes are the conductivity's principal ones, which are found anew at each doping and temperature.", "While one sign of carrier conducts, the coefficient depends on how the relaxation time changes with energy, and not on its length. The second set of values has scattering in proportion to the density of states, which in doped crystals missed measurements by more, nearly always falling short, and sometimes had the wrong sign.", "Doping only moves the Fermi level in the static crystal's bands, which is crude at 10²¹ per cm³. Phonon drag and polarons are left out, and whether the crystal can be so doped or so heated isn't calculated.", "The remaining notes are on the crystal's structure and ground state.", "The gap in r²SCAN is typically 20 to 30% too narrow, by our tests."], "caution": "Some of these results are doubtful; see the notes after them.", "values": {"net_doping_per_cm3": [1e+18, 1e+19, 1e+20, 1e+21], "seebeck_coefficient_microvolt_per_K": {"300 K": [742, 544, 346, 154], "600 K": [812, 613, 415, 220], "900 K": [846, 648, 450, 252]}, "seebeck_coefficient_with_scattering_by_density_of_states_microvolt_per_K": {"300 K": [706, 508, 311, 124], "600 K": [778, 580, 382, 188], "900 K": [819, 621, 423, 226]}, "seebeck_coefficient_by_axis_microvolt_per_K": {"best conducting": {"300 K": [741, 543, 344, 150], "600 K": [811, 613, 415, 220], "900 K": [848, 649, 451, 254]}, "second": {"300 K": [737, 539, 342, 154], "600 K": [809, 611, 413, 217], "900 K": [842, 644, 445, 247]}, "third": {"300 K": [761, 562, 364, 165], "600 K": [819, 620, 422, 224], "900 K": [854, 655, 457, 259]}}, "conductivity_over_relaxation_time_1e18_per_ohm_m_s": {"300 K": [0.011, 0.11, 1.1, 9.9], "600 K": [0.0084, 0.084, 0.83, 7.9], "900 K": [0.0068, 0.068, 0.67, 6.5]}, "conductivity_over_relaxation_time_by_axis_1e18_per_ohm_m_s": {"best conducting": {"300 K": [0.016, 0.16, 1.6, 15], "600 K": [0.013, 0.13, 1.2, 12], "900 K": [0.01, 0.1, 1.0, 9.7]}, "second": {"300 K": [0.012, 0.12, 1.1, 10], "600 K": [0.0089, 0.089, 0.88, 8.3], "900 K": [0.007, 0.07, 0.7, 6.7]}, "third": {"300 K": [0.0044, 0.044, 0.44, 4.4], "600 K": [0.0038, 0.038, 0.38, 3.6], "900 K": [0.0031, 0.031, 0.31, 3.0]}}, "fermi_level_below_the_valence_band_top_eV": {"300 K": [-0.16, -0.1, -0.04, 0.03], "600 K": [-0.38, -0.26, -0.14, -0.01], "900 K": [-0.62, -0.44, -0.26, -0.07]}, "conductivity_mass_in_electron_masses": {"300 K": [2.6, 2.6, 2.6, 2.8], "600 K": [3.4, 3.4, 3.4, 3.6], "900 K": [4.2, 4.2, 4.2, 4.4]}, "seebeck_mass_in_electron_masses": {"300 K": [6.9, 6.9, 6.8, 6.3], "600 K": [5.9, 5.9, 5.9, 5.7], "900 K": [5.1, 5.1, 5.1, 5.0]}, "highest_power_factor_over_relaxation_time_1e10_W_per_m_K2_s": {"300 K": 24, "600 K": 38, "900 K": 41}, "doping_at_that_power_factor_per_cm3": {"300 K": 8e+20, "600 K": 1e+21, "900 K": 1e+21}, "seebeck_coefficient_at_that_power_factor_microvolt_per_K": {"300 K": 175, "600 K": 220, "900 K": 252}, "gap_of_these_bands_eV": 3.95}, "structure": {"cell": {"a": 4.691, "b": 5.701, "c": 4.884, "beta": 89.98}, "sites": [["Mg", "2e", 0, 0.177, 0.25], ["Mo", "2f", 0.5, 0.6895, 0.25], ["O", "4g", 0.2438, 0.1217, 0.5975], ["O", "4g", 0.2836, 0.3931, 0.0591]], "relaxed_in": "r²SCAN", "starting_structure": "a calculated one from the Materials Cloud three-dimensional crystals database, as copied in the data set Massive Atomic Diversity"}, "ground_state": {"method": "r²SCAN", "program": "dft", "energy_above_hull_meV_per_atom": 6, "magnetic_order": "none"}, "notes_on_the_results": {"notes": ["The bands are r²SCAN's, corrected by a fit to HSE06's own levels at 46 k-points. Near the edges the fit misses a point that is left out of it by about 8 meV, on average.", "The bands have a gap of 3.95 eV, against a gap of 2.91 eV in r²SCAN with spin–orbit coupling.", "Within 0.3 eV of their top, the valence bands have maxima at the zone-boundary point k = (0, 0.5, 0) (one valley), at the zone-boundary point k = (0.5, 0, 0) (one valley) and at a point near k = (0.24, 0, −0.21) (2 valleys, 0.01 eV lower). Here k is in the reciprocal axes of the conventional cell. Valleys with a barrier of under 15 meV between them count as one.", "The highest power factor is sought among the dopings of 10¹⁷ to 10²¹ per cm³ that give the coefficient the carriers' own sign, and leave the Fermi level within 0.5 eV of the gap. At 600 and 900 K it is still rising at one of those limits.", "The remaining notes are on the crystal's structure and ground state.", "The crystal lies 6 meV per atom above another structure of this formula, a measured one (COD 2300504) in space group C2/m."], "on_the_method": {"known_error": "In our only tests with gaps over 1 eV in r²SCAN, on three oxides and TiCoSb, whose gaps reach 2.2 eV, it fell short of all 14 measured coefficients, typically by a third."}}, "run_times": {"this_property": ["r²SCAN+SOC single point with band energies, 7 runs (12 atoms, 72 k-points): from 6 s (bands at 14 k-points) to 18 s (bands at 134 k-points) on 16 vCPUs (AMD EPYC), summing to 77 s.", "Gaussian-process model of a hybrid's correction to the bands, 3 runs: 1 to 2 s each on 4 vCPUs (AMD EPYC), summing to 5 s.", "HSE06+SOC single point with band energies, 2 runs (12 atoms, 36 k-points, light settings): 49 s (bands at 14 k-points) and 54 s (bands at 18 k-points) on 16 vCPUs (AMD EPYC).", "BoltzTraP2, band interpolation and Boltzmann transport (12 atoms, 14 bands, 358 irreducible k-points): 7 s on 4 vCPUs (AMD EPYC).", "BoltzTraP2, band interpolation and search for valleys (12 atoms, 14 bands, 358 irreducible k-points): 3 s on 4 vCPUs (AMD EPYC).", "Together these used 49 vCPU-minutes."]}}